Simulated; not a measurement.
{"formula": "LaRhAuGe2", "space_group": "P4/nmm", "property": "Mössbauer parameters", "of": {"nucleus": "197Au"}, "method": {"name": "r²SCAN", "program": "dft", "known_error": "Those of linear gold(I) were 11 to 38% too small, and those of square-planar gold(III) up to 1.9 mm/s off, most of all where the measured one is near zero."}, "notes": ["Spin–orbit coupling is left out, which can move the gradients at and beside Au. In our tests it moved some heavy elements' by next to nothing, and Bi's in Bi₂Se₃ by over half."], "structure": {"origin_choice": 2, "cell": {"a": 4.424, "c": 10.107}, "sites": [["La", "2c", 0.25, 0.25, 0.2552], ["Rh", "2c", 0.25, 0.25, 0.6116], ["Au", "2a", 0.75, 0.25, 0], ["Ge", "2b", 0.75, 0.25, 0.5], ["Ge", "2c", 0.25, 0.25, 0.8492]], "relaxed_in": "r²SCAN", "starting_structure": "a calculated one, made by putting other elements into a structure from the Materials Project or the Crystallography Open Database and relaxing it with the learned potential PET-OMat"}, "values": {"sites": {"Au": {"isomer_shift_mm_per_s": null, "quadrupole_splitting_mm_per_s": -0.78, "Vzz_1e21_V_per_m2": -7.33, "asymmetry": 0, "Vzz_axis": "along c"}}}, "ground_state": {"method": "r²SCAN", "program": "dft", "energy_above_hull_meV_per_atom": 0, "magnetic_order": "none"}, "notes_on_the_results": {"notes": ["The parameters are for atoms at rest. Velocities are for the γ ray of 77.3 keV. The splitting has the sign of eQVzz, for the ground level's tabulated quadrupole moment Q of +547 mb (Stone, IAEA, INDC(NDS)-0833, 2021).", "At Au the isomer shift comes out as +2.27 mm/s.", "By Löwdin's projections in the DFT code, Au's d orbitals hold 9.60 electrons, and dxy + dx²−y² − (dxz + dyz)/2 − dz² is +0.04, with z along the axis of Vzz. These counts move charge from anions to cations, so they compare only between sites with like neighbours, and to about 0.03 electron. A positive imbalance makes Vzz more positive, but uneven p orbitals, which aren't counted, often outweigh it.", "The isomer shift is against a source in Pt, from the density at the nucleus by a straight line that is fitted to the measured shifts of 12 sites. It misses those by nearly a fifth of their range, so the shift isn't given as a value."]}, "run_times": {"this_property": ["r²SCAN single point with electric field gradients (10 atoms, 2,028 k-points): 2.9 min on 4 vCPUs (Intel Xeon).", "r²SCAN single point with electric field gradients on a coarser k-mesh as a check (10 atoms, 968 k-points): 61 s on 4 vCPUs (Intel Xeon).", "r²SCAN single point (10 atoms, 432 k-points): 31 s on 4 vCPUs (AMD EPYC).", "Together these used 18 vCPU-minutes."]}}